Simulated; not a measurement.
{"formula": "Cs2HgSe2", "space_group": "Pbam", "property": "the gap and the moments in a hybrid functional", "method": {"name": "a hybrid functional, starting from the crystal as relaxed in r²SCAN+rVV10", "program": "dft", "settings": {"hybrid": "B3LYP"}, "run_in": "B3LYP", "as_run": ["The DFT code calculated the crystal as relaxed in r²SCAN+rVV10, with no atom moved, in B3LYP, which has 20% exact exchange at every range, with parameters fitted to molecules."], "in_general": "Bands and any moments are made self-consistent in the hybrid from the ground state's magnetic order, with atoms held and without spin–orbit coupling. The less a crystal screens, the more exact exchange it needs. In our tests against 125 nonmagnetic solids' measured gaps, HSE06 was mostly nearer where PBE0 gave under 5 eV, which averaged 0.5 too wide. PBE0 was nearer above. Beyond 6.5 eV both fell short. The DFT code gives the levels and the moments, and our own scripts find the band edges among them."}, "notes": ["The DFT code calculated the crystal as relaxed in r²SCAN+rVV10, with no atom moved, in B3LYP, which has 20% exact exchange at every range, with parameters fitted to molecules."], "structure": {"cell": {"a": 8.221, "b": 10.265, "c": 4.734}, "sites": [["Cs", "4g", 0.1057, 0.3314, 0], ["Hg", "2b", 0, 0, 0.5], ["Se", "4h", 0.2282, 0.5933, 0.5]], "relaxed_in": "r²SCAN+rVV10", "starting_structure": "a measured one from the Crystallography Open Database"}, "values": {"band_gap_by_B3LYP_in_eV": 3.21}, "notes_on_the_results": {"notes": ["Band gap (B3LYP): 3.21 eV, indirect, from a point near k = (0.33, 0, 0) to Γ. At their nearest, the two edges' k-points lie 0.25 Å⁻¹ apart. The least direct gap is 3.24 eV, at Γ. r²SCAN+rVV10's own gap is 2.26 eV, and its least direct gap is 2.29 eV. Here k is in the reciprocal axes of the conventional cell."]}, "run_times": {"this_calculation": ["B3LYP single point with band energies (10 atoms, 45 k-points, bands at 10 k-points): 2.6 min on 16 vCPUs (Intel Xeon)."]}}